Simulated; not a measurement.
{"material": "amorphous Ba₀.₉Ti₀.₁O₁.₁ on GaN", "family": "amorphous insulators on GaN and silicon carbide", "design": {"channel": "GaN", "host": "Ba", "guest": "Ti", "share": 0.1, "nitrogen": 0}, "what": "one periodic stack of amorphous Ba₀.₉Ti₀.₁O₁.₁ and GaN(0001), with two interfaces", "formula": "Ba41Ga120Ti5H18N120O60", "method": "Quenched from the melt with the learned potential PET-MAD, and partly relaxed in r²SCAN with the channel's inner planes held. The barriers use this stack's line-up, HSE06 edges for the channel, and dielectric-dependent PBE0 edges for the vibrating glass. The channel is two mirrored halves, whose backs are capped with hydrogen and face each other across a gap.", "check_against_measurements": {"summary": "Barriers for holes were compared with 18 photoemission values from three groups, mostly of simple oxides on GaN. A change of insulator within one group's values was 0.63 eV off, against 1.03 eV for predicting no change, but among the metal oxides alone it was hardly better than predicting no change. Barriers for electrons failed the same check (1.6 eV off, no better than no change), and oxynitrides, the interface's own dipole and the other properties are unchecked.", "properties": {"barrier for holes": {"bar": "missed, with an error in a change of 0.63 eV, where 0.5 was allowed and predicting no change gives 1.03", "least_change_taken_as_resolved": "0.65 eV"}}, "failed": {"barrier for electrons": "an error in a change of 1.63 eV, against a bar of 0.50 and 1.60 for predicting no change"}}, "known_limit": "Against 12 measured cases on GaN and SiC, ten of this method's conduction edges were within about 0.8 eV, as often high as low. MgO's was about 3 eV too low, and that of an oxide of Al and Ti 1.5 eV too high. So a change in the barrier for electrons between insulators was no better than predicting none.", "caveats": ["By our own rule, a cell is partly crystallised if its cations' strongest Bragg peak is over half a perfect crystal's. Glassy ones have 0.15 to 0.4 of it, and some lie between.", "The hybrid's gaps of these glasses can miss those of real films by about 2 eV either way. Silica's is 9.9 eV against a measured 8.9 (Afanas'ev and Stesmans, 2000), and MgO's barriers on GaN are 2.3 eV for holes and 0.1 for electrons, against a measured 1.2 and 2.8 (Supardan and colleagues, 2019)."], "quench_ps": 13.8, "partly_crystallised": false, "strongest_bragg_peak_of_the_cations": 0.229, "barriers_ev": {"electrons": 1.54, "holes": -0.528}, "r2scan_gap_at_one_k_point_ev": 1.102, "largest_force_left_ev_angstrom": 0.48, "structure_from_learned_potential": {"lattice_angstrom": [[9.567, 5.524, 0.0], [-9.567, 5.524, 0.0], [0.0, 0.0, 53.852]], "sites_fractional": [["Ga", 0.0175, 0.4949, 0.5192], ["Ga", 0.1626, 0.832, 0.5234], ["Ga", 0.9983, 0.0004, 0.5242], ["Ga", 0.1663, 0.3577, 0.5227], ["Ga", 0.3305, 0.6668, 0.5111], ["Ga", 0.333, 0.1693, 0.5128], ["Ga", 0.4889, 0.4946, 0.5224], ["Ga", 0.6612, 0.8243, 0.5224], ["Ga", 0.5018, 0.0023, 0.521], ["Ga", 0.6645, 0.3298, 0.5222], ["Ga", 0.8359, 0.6652, 0.5232], ["Ga", 0.8309, 0.1708, 0.5216], ["N", 0.1654, 0.6721, 0.5072], ["N", 0.331, 0.9988, 0.5096], ["N", 0.1665, 0.1773, 0.5118], ["N", 0.3334, 0.5019, 0.5068], ["N", 0.4999, 0.8355, 0.5085], ["N", 0.5025, 0.3362, 0.5086], ["N", 0.6635, 0.6577, 0.5102], ["N", 0.8292, 0.9972, 0.5111], ["N", 0.6626, 0.1663, 0.5085], ["N", 0.8404, 0.4959, 0.5115], ["N", 0.9998, 0.8357, 0.5102], ["N", 0.9964, 0.3243, 0.5065], ["Ga", 0.1635, 0.6674, 0.4711], ["Ga", 0.3329, 0.9968, 0.4723], ["Ga", 0.1625, 0.1676, 0.473], ["Ga", 0.3334, 0.497, 0.4711], ["Ga", 0.5037, 0.8365, 0.4718], ["Ga", 0.5035, 0.3365, 0.472], ["Ga", 0.6668, 0.6657, 0.4737], ["Ga", 0.8331, 0.0, 0.4741], ["Ga", 0.6672, 0.1675, 0.4728], ["Ga", 0.8341, 0.4996, 0.4739], ["Ga", 0.9994, 0.8336, 0.4738], ["Ga", 0.999, 0.3316, 0.4716], ["N", 0.0, 0.5, 0.4609], ["N", 0.1667, 0.8333, 0.4609], ["N", 0.0, 0.0, 0.4609], ["N", 0.1667, 0.3333, 0.4609], ["N", 0.3333, 0.6667, 0.4609], ["N", 0.3333, 0.1667, 0.4609], ["N", 0.5, 0.5, 0.4609], ["N", 0.6667, 0.8333, 0.4609], ["N", 0.5, 0.0, 0.4609], ["N", 0.6667, 0.3333, 0.4609], ["N", 0.8333, 0.6667, 0.4609], ["N", 0.8333, 0.1667, 0.4609], ["Ga", 0.0, 0.5, 0.4246], ["Ga", 0.1667, 0.8333, 0.4246], ["Ga", 0.0, 0.0, 0.4246], ["Ga", 0.1667, 0.3333, 0.4246], ["Ga", 0.3333, 0.6667, 0.4246], ["Ga", 0.3333, 0.1667, 0.4246], ["Ga", 0.5, 0.5, 0.4246], ["Ga", 0.6667, 0.8333, 0.4246], ["Ga", 0.5, 0.0, 0.4246], ["Ga", 0.6667, 0.3333, 0.4246], ["Ga", 0.8333, 0.6667, 0.4246], ["Ga", 0.8333, 0.1667, 0.4246], ["N", 0.1667, 0.6667, 0.4127], ["N", 0.3333, 1.0, 0.4127], ["N", 0.1667, 0.1667, 0.4127], ["N", 0.3333, 0.5, 0.4127], ["N", 0.5, 0.8333, 0.4127], ["N", 0.5, 0.3333, 0.4127], ["N", 0.6667, 0.6667, 0.4127], ["N", 0.8333, 1.0, 0.4127], ["N", 0.6667, 0.1667, 0.4127], ["N", 0.8333, 0.5, 0.4127], ["N", 0.0, 0.8333, 0.4127], ["N", 1.0, 0.3333, 0.4127], ["Ga", 0.1667, 0.6667, 0.3763], ["Ga", 0.3333, 1.0, 0.3763], ["Ga", 0.1667, 0.1667, 0.3763], ["Ga", 0.3333, 0.5, 0.3763], ["Ga", 0.5, 0.8333, 0.3763], ["Ga", 0.5, 0.3333, 0.3763], ["Ga", 0.6667, 0.6667, 0.3763], ["Ga", 0.8333, 1.0, 0.3763], ["Ga", 0.6667, 0.1667, 0.3763], ["Ga", 0.8333, 0.5, 0.3763], ["Ga", 0.0, 0.8333, 0.3763], ["Ga", 1.0, 0.3333, 0.3763], ["N", 0.0, 0.5, 0.3644], ["N", 0.1667, 0.8333, 0.3644], ["N", 0.0, 0.0, 0.3644], ["N", 0.1667, 0.3333, 0.3644], ["N", 0.3333, 0.6667, 0.3644], ["N", 0.3333, 0.1667, 0.3644], ["N", 0.5, 0.5, 0.3644], ["N", 0.6667, 0.8333, 0.3644], ["N", 0.5, 0.0, 0.3644], ["N", 0.6667, 0.3333, 0.3644], ["N", 0.8333, 0.6667, 0.3644], ["N", 0.8333, 0.1667, 0.3644], ["Ga", 0.0, 0.5, 0.3281], ["Ga", 0.1667, 0.8333, 0.3281], ["Ga", 0.0, 0.0, 0.3281], ["Ga", 0.1667, 0.3333, 0.3281], ["Ga", 0.3333, 0.6667, 0.3281], ["Ga", 0.3333, 0.1667, 0.3281], ["Ga", 0.5, 0.5, 0.3281], ["Ga", 0.6667, 0.8333, 0.3281], ["Ga", 0.5, 0.0, 0.3281], ["Ga", 0.6667, 0.3333, 0.3281], ["Ga", 0.8333, 0.6667, 0.3281], ["Ga", 0.8333, 0.1667, 0.3281], ["N", 0.1667, 0.6667, 0.3162], ["N", 0.3333, 1.0, 0.3162], ["N", 0.1667, 0.1667, 0.3162], ["N", 0.3333, 0.5, 0.3162], ["N", 0.5, 0.8333, 0.3162], ["N", 0.5, 0.3333, 0.3162], ["N", 0.6667, 0.6667, 0.3162], ["N", 0.8333, 1.0, 0.3162], ["N", 0.6667, 0.1667, 0.3162], ["N", 0.8333, 0.5, 0.3162], ["N", 0.0, 0.8333, 0.3162], ["N", 1.0, 0.3333, 0.3162], ["H", 0.3333, 1.0, 0.2973], ["H", 0.1667, 0.1667, 0.2973], ["H", 0.3333, 0.5, 0.2973], ["H", 0.5, 0.8333, 0.2973], ["H", 0.6667, 0.6667, 0.2973], ["H", 0.6667, 0.1667, 0.2973], ["H", 0.8333, 0.5, 0.2973], ["H", 0.0, 0.8333, 0.2973], ["H", 1.0, 0.3333, 0.2973], ["Ga", 0.9954, 0.4989, 0.9978], ["Ga", 0.1663, 0.8354, 0.0067], ["Ga", 0.0184, 0.0041, 0.9993], ["Ga", 0.1634, 0.3379, 0.0106], ["Ga", 0.3331, 0.6704, 0.0003], ["Ga", 0.3111, 0.1556, 0.0021], ["Ga", 0.4846, 0.4827, 0.9979], ["Ga", 0.6665, 0.8286, 0.9976], ["Ga", 0.5043, 0.0034, 0.0002], ["Ga", 0.6628, 0.3332, 0.9985], ["Ga", 0.8353, 0.6701, 0.9976], ["Ga", 0.844, 0.1654, 0.9973], ["N", 0.1642, 0.6657, 0.0117], ["N", 0.336, 0.0007, 0.0128], ["N", 0.161, 0.172, 0.0158], ["N", 0.3329, 0.5054, 0.0127], ["N", 0.5031, 0.835, 0.0115], ["N", 0.4887, 0.3208, 0.0117], ["N", 0.6584, 0.6568, 0.0093], ["N", 0.8393, 0.9936, 0.0095], ["N", 0.6744, 0.1683, 0.0102], ["N", 0.8311, 0.5015, 0.0107], ["N", 0.9991, 0.833, 0.0132], ["N", 0.9955, 0.3367, 0.0129], ["Ga", 0.1659, 0.6643, 0.0487], ["Ga", 0.3359, 0.0015, 0.0494], ["Ga", 0.1659, 0.1648, 0.051], ["Ga", 0.3374, 0.5038, 0.0494], ["Ga", 0.5016, 0.8342, 0.0479], ["Ga", 0.4997, 0.3325, 0.0479], ["Ga", 0.6659, 0.6656, 0.0467], ["Ga", 0.8339, 0.999, 0.0469], ["Ga", 0.6685, 0.1678, 0.0472], ["Ga", 0.8328, 0.5006, 0.0472], ["Ga", 0.9974, 0.8327, 0.0492], ["Ga", 0.9952, 0.3333, 0.0493], ["N", 0.0, 0.5, 0.0601], ["N", 0.1667, 0.8333, 0.0601], ["N", 0.0, 0.0, 0.0601], ["N", 0.1667, 0.3333, 0.0601], ["N", 0.3333, 0.6667, 0.0601], ["N", 0.3333, 0.1667, 0.0601], ["N", 0.5, 0.5, 0.0601], ["N", 0.6667, 0.8333, 0.0601], ["N", 0.5, 0.0, 0.0601], ["N", 0.6667, 0.3333, 0.0601], ["N", 0.8333, 0.6667, 0.0601], ["N", 0.8333, 0.1667, 0.0601], ["Ga", 0.0, 0.5, 0.0965], ["Ga", 0.1667, 0.8333, 0.0965], ["Ga", 0.0, 0.0, 0.0965], ["Ga", 0.1667, 0.3333, 0.0965], ["Ga", 0.3333, 0.6667, 0.0965], ["Ga", 0.3333, 0.1667, 0.0965], ["Ga", 0.5, 0.5, 0.0965], ["Ga", 0.6667, 0.8333, 0.0965], ["Ga", 0.5, 0.0, 0.0965], ["Ga", 0.6667, 0.3333, 0.0965], ["Ga", 0.8333, 0.6667, 0.0965], ["Ga", 0.8333, 0.1667, 0.0965], ["N", 0.1667, 0.6667, 0.1083], ["N", 0.3333, 1.0, 0.1083], ["N", 0.1667, 0.1667, 0.1083], ["N", 0.3333, 0.5, 0.1083], ["N", 0.5, 0.8333, 0.1083], ["N", 0.5, 0.3333, 0.1083], ["N", 0.6667, 0.6667, 0.1083], ["N", 0.8333, 1.0, 0.1083], ["N", 0.6667, 0.1667, 0.1083], ["N", 0.8333, 0.5, 0.1083], ["N", 0.0, 0.8333, 0.1083], ["N", 1.0, 0.3333, 0.1083], ["Ga", 0.1667, 0.6667, 0.1447], ["Ga", 0.3333, 1.0, 0.1447], ["Ga", 0.1667, 0.1667, 0.1447], ["Ga", 0.3333, 0.5, 0.1447], ["Ga", 0.5, 0.8333, 0.1447], ["Ga", 0.5, 0.3333, 0.1447], ["Ga", 0.6667, 0.6667, 0.1447], ["Ga", 0.8333, 1.0, 0.1447], ["Ga", 0.6667, 0.1667, 0.1447], ["Ga", 0.8333, 0.5, 0.1447], ["Ga", 0.0, 0.8333, 0.1447], ["Ga", 1.0, 0.3333, 0.1447], ["N", 0.0, 0.5, 0.1566], ["N", 0.1667, 0.8333, 0.1566], ["N", 0.0, 0.0, 0.1566], ["N", 0.1667, 0.3333, 0.1566], ["N", 0.3333, 0.6667, 0.1566], ["N", 0.3333, 0.1667, 0.1566], ["N", 0.5, 0.5, 0.1566], ["N", 0.6667, 0.8333, 0.1566], ["N", 0.5, 0.0, 0.1566], ["N", 0.6667, 0.3333, 0.1566], ["N", 0.8333, 0.6667, 0.1566], ["N", 0.8333, 0.1667, 0.1566], ["Ga", 0.0, 0.5, 0.1929], ["Ga", 0.1667, 0.8333, 0.1929], ["Ga", 0.0, 0.0, 0.1929], ["Ga", 0.1667, 0.3333, 0.1929], ["Ga", 0.3333, 0.6667, 0.1929], ["Ga", 0.3333, 0.1667, 0.1929], ["Ga", 0.5, 0.5, 0.1929], ["Ga", 0.6667, 0.8333, 0.1929], ["Ga", 0.5, 0.0, 0.1929], ["Ga", 0.6667, 0.3333, 0.1929], ["Ga", 0.8333, 0.6667, 0.1929], ["Ga", 0.8333, 0.1667, 0.1929], ["N", 0.1667, 0.6667, 0.2048], ["N", 0.3333, 1.0, 0.2048], ["N", 0.1667, 0.1667, 0.2048], ["N", 0.3333, 0.5, 0.2048], ["N", 0.5, 0.8333, 0.2048], ["N", 0.5, 0.3333, 0.2048], ["N", 0.6667, 0.6667, 0.2048], ["N", 0.8333, 1.0, 0.2048], ["N", 0.6667, 0.1667, 0.2048], ["N", 0.8333, 0.5, 0.2048], ["N", 0.0, 0.8333, 0.2048], ["N", 1.0, 0.3333, 0.2048], ["H", 0.3333, 1.0, 0.2237], ["H", 0.1667, 0.1667, 0.2237], ["H", 0.3333, 0.5, 0.2237], ["H", 0.5, 0.8333, 0.2237], ["H", 0.6667, 0.6667, 0.2237], ["H", 0.6667, 0.1667, 0.2237], ["H", 0.8333, 0.5, 0.2237], ["H", 0.0, 0.8333, 0.2237], ["H", 1.0, 0.3333, 0.2237], ["O", 0.526, 0.5251, 0.8983], ["O", 0.2783, 0.427, 0.8564], ["O", 0.4282, 0.1201, 0.5948], ["O", 0.5327, 0.6773, 0.8373], ["O", 0.741, 0.1175, 0.6656], ["O", 0.3078, 0.2527, 0.766], ["O", 0.8742, 0.722, 0.9652], ["O", 0.6248, 0.3129, 0.5567], ["Ba", 0.3891, 0.7602, 0.8062], ["Ba", 0.1575, 0.9976, 0.7632], ["O", 0.0064, 0.8581, 0.6436], ["Ba", 0.5296, 0.9179, 0.6298], ["Ba", 0.4901, 0.0123, 0.7593], ["O", 0.4758, 0.5432, 0.7312], ["O", 0.1324, 0.4778, 0.546], ["Ba", 0.6912, 0.4493, 0.8766], ["Ba", 0.5652, 0.0484, 0.883], ["Ti", 0.4878, 0.7033, 0.7446], ["Ba", 0.0524, 0.701, 0.9392], ["O", 0.724, 0.2599, 0.8529], ["O", 0.6426, 0.3389, 0.9652], ["Ba", 0.157, 0.1834, 0.8168], ["Ti", 0.5751, 0.1531, 0.5762], ["O", 0.5318, 0.2307, 0.9062], ["Ba", 0.7583, 0.6749, 0.6422], ["Ba", 0.0553, 0.6598, 0.737], ["O", 0.9339, 0.1241, 0.837], ["Ba", 0.4124, 0.1737, 0.9461], ["O", 0.6136, 0.42, 0.6657], ["Ba", 0.7979, 0.3043, 0.9355], ["Ba", 0.0005, 0.094, 0.6468], ["Ti", 0.7696, 0.3421, 0.7539], ["Ba", 0.3824, 0.1919, 0.6433], ["O", 0.5145, 0.0004, 0.5554], ["O", 0.41, 0.4446, 0.5535], ["Ba", 0.968, 0.2584, 0.8749], ["Ti", 0.4824, 0.8347, 0.952], ["Ba", 0.9452, 0.3242, 0.6938], ["Ba", 0.3551, 0.7367, 0.5685], ["O", 0.9433, 0.8288, 0.7239], ["Ba", 0.1333, 0.9112, 0.6895], ["Ti", 0.4129, 0.4933, 0.8319], ["O", 0.3674, 0.843, 0.8533], ["Ba", 0.1729, 0.3916, 0.761], ["O", 0.5814, 0.8634, 0.7265], ["Ba", 0.6428, 0.5641, 0.9397], ["Ba", 0.8267, 0.2445, 0.8116], ["Ba", 0.8868, 0.4551, 0.5738], ["O", 0.6144, 0.007, 0.8026], ["O", 0.8469, 0.5709, 0.6104], ["Ba", 0.4815, 0.1465, 0.8228], ["O", 0.0147, 0.5937, 0.694], ["O", 0.2005, 0.1545, 0.6733], ["O", 0.7883, 0.1049, 0.9056], ["O", 0.6901, 0.8088, 0.613], ["O", 0.4823, 0.99, 0.9657], ["O", 0.0723, 0.2441, 0.7218], ["Ba", 0.5373, 0.0224, 0.696], ["O", 0.332, 0.6788, 0.9657], ["O", 0.3007, 0.6939, 0.6122], ["O", 0.4164, 0.422, 0.9666], ["O", 0.7227, 0.2054, 0.7307], ["Ba", 0.7574, 0.8938, 0.8111], ["Ba", 0.3198, 0.2661, 0.8859], ["O", 0.9647, 0.0423, 0.7819], ["Ba", 0.0246, 0.8255, 0.5898], ["O", 0.6971, 0.168, 0.6], ["O", 0.0126, 0.497, 0.9643], ["O", 0.2582, 0.089, 0.8501], ["Ba", 0.7675, 0.3301, 0.6405], ["Ba", 0.6266, 0.5985, 0.5811], ["Ba", 0.1266, 0.684, 0.6477], ["O", 0.1975, 0.218, 0.6131], ["O", 0.7642, 0.4945, 0.7433], ["Ba", 0.7191, 0.592, 0.7068], ["O", 0.3176, 0.6828, 0.7537], ["Ba", 0.1829, 0.3943, 0.9501], ["O", 0.0164, 0.0111, 0.558], ["Ba", 0.4281, 0.671, 0.881], ["O", 0.2717, 0.9261, 0.7983], ["O", 0.9076, 0.1823, 0.9656], ["Ba", 0.1634, 0.848, 0.843], ["Ba", 0.2725, 0.1921, 0.5722], ["O", 0.8327, 0.2168, 0.5537], ["O", 0.5033, 0.3949, 0.8283], ["O", 0.1193, 0.234, 0.9146], ["Ba", 0.8593, 0.0028, 0.7383], ["O", 0.9461, 0.4094, 0.7656], ["O", 0.3177, 0.4768, 0.8037], ["Ba", 0.1714, 0.4289, 0.6072], ["O", 0.6227, 0.7926, 0.5552], ["O", 0.3208, 0.0202, 0.725], ["Ba", 0.8971, 0.016, 0.9334], ["O", 0.84, 0.6523, 0.5567], ["Ba", 0.5398, 0.4535, 0.7761], ["Ba", 0.7991, 0.007, 0.5789], ["O", 0.4535, 0.8289, 0.9202], ["O", 0.8686, 0.5435, 0.9126], ["O", 0.5856, 0.7322, 0.773], ["O", 0.6412, 0.8289, 0.9628], ["O", 0.1773, 0.8111, 0.5562], ["O", 0.0249, 0.4034, 0.641], ["Ba", 0.3157, 0.273, 0.7138], ["O", 0.3606, 0.9339, 0.6596], ["O", 0.6415, 0.2707, 0.7789], ["O", 0.1708, 0.0508, 0.9757]]}, "structure_after_r2scan": {"lattice_angstrom": [[9.567, 5.524, 0.0], [-9.567, 5.524, 0.0], [0.0, 0.0, 53.852]], "sites_fractional": [["Ga", 0.0169, 0.4996, 0.517], ["Ga", 0.1616, 0.829, 0.5239], ["Ga", 0.9979, 0.9988, 0.5234], ["Ga", 0.1692, 0.3554, 0.5199], ["Ga", 0.3147, 0.6501, 0.5171], ["Ga", 0.3345, 0.1689, 0.5138], ["Ga", 0.4929, 0.4974, 0.5223], ["Ga", 0.6609, 0.8284, 0.5238], ["Ga", 0.4997, 0.0002, 0.5214], ["Ga", 0.6676, 0.3299, 0.5227], ["Ga", 0.8368, 0.6681, 0.5234], ["Ga", 0.8357, 0.1724, 0.5223], ["N", 0.165, 0.675, 0.5061], ["N", 0.3297, 0.9981, 0.5097], ["N", 0.1673, 0.1763, 0.5109], ["N", 0.3383, 0.5006, 0.5059], ["N", 0.4907, 0.8268, 0.5105], ["N", 0.5047, 0.3356, 0.5092], ["N", 0.6658, 0.6629, 0.5106], ["N", 0.8297, 0.9986, 0.5109], ["N", 0.6648, 0.1649, 0.5092], ["N", 0.8392, 0.4973, 0.5111], ["N", 0.0008, 0.8355, 0.5099], ["N", 0.9981, 0.3279, 0.5062], ["Ga", 0.1665, 0.6687, 0.4712], ["Ga", 0.3324, 0.9965, 0.4728], ["Ga", 0.1634, 0.1676, 0.473], ["Ga", 0.3345, 0.4997, 0.4712], ["Ga", 0.5, 0.8326, 0.4736], ["Ga", 0.5034, 0.3366, 0.4725], ["Ga", 0.6669, 0.6668, 0.4742], ["Ga", 0.8324, 0.9996, 0.4743], ["Ga", 0.6672, 0.167, 0.4733], ["Ga", 0.8338, 0.5003, 0.4738], ["Ga", 0.0001, 0.8332, 0.4739], ["Ga", 0.999, 0.3316, 0.4713], ["N", 0.0, 0.5, 0.4609], ["N", 0.1667, 0.8333, 0.4609], ["N", 0.0, 0.0, 0.4609], ["N", 0.1667, 0.3333, 0.4609], ["N", 0.3333, 0.6667, 0.4609], ["N", 0.3333, 0.1667, 0.4609], ["N", 0.5, 0.5, 0.4609], ["N", 0.6667, 0.8333, 0.4609], ["N", 0.5, 0.0, 0.4609], ["N", 0.6667, 0.3333, 0.4609], ["N", 0.8333, 0.6667, 0.4609], ["N", 0.8333, 0.1667, 0.4609], ["Ga", 0.0, 0.5, 0.4246], ["Ga", 0.1667, 0.8333, 0.4246], ["Ga", 0.0, 0.0, 0.4246], ["Ga", 0.1667, 0.3333, 0.4246], ["Ga", 0.3333, 0.6667, 0.4246], ["Ga", 0.3333, 0.1667, 0.4246], ["Ga", 0.5, 0.5, 0.4246], ["Ga", 0.6667, 0.8333, 0.4246], ["Ga", 0.5, 0.0, 0.4246], ["Ga", 0.6667, 0.3333, 0.4246], ["Ga", 0.8333, 0.6667, 0.4246], ["Ga", 0.8333, 0.1667, 0.4246], ["N", 0.1667, 0.6667, 0.4127], ["N", 0.3333, 1.0, 0.4127], ["N", 0.1667, 0.1667, 0.4127], ["N", 0.3333, 0.5, 0.4127], ["N", 0.5, 0.8333, 0.4127], ["N", 0.5, 0.3333, 0.4127], ["N", 0.6667, 0.6667, 0.4127], ["N", 0.8333, 1.0, 0.4127], ["N", 0.6667, 0.1667, 0.4127], ["N", 0.8333, 0.5, 0.4127], ["N", 0.0, 0.8333, 0.4127], ["N", 1.0, 0.3333, 0.4127], ["Ga", 0.1667, 0.6667, 0.3763], ["Ga", 0.3333, 1.0, 0.3763], ["Ga", 0.1667, 0.1667, 0.3763], ["Ga", 0.3333, 0.5, 0.3763], ["Ga", 0.5, 0.8333, 0.3763], ["Ga", 0.5, 0.3333, 0.3763], ["Ga", 0.6667, 0.6667, 0.3763], ["Ga", 0.8333, 1.0, 0.3763], ["Ga", 0.6667, 0.1667, 0.3763], ["Ga", 0.8333, 0.5, 0.3763], ["Ga", 0.0, 0.8333, 0.3763], ["Ga", 1.0, 0.3333, 0.3763], ["N", 0.0, 0.5, 0.3644], ["N", 0.1667, 0.8333, 0.3644], ["N", 0.0, 0.0, 0.3644], ["N", 0.1667, 0.3333, 0.3644], ["N", 0.3333, 0.6667, 0.3644], ["N", 0.3333, 0.1667, 0.3644], ["N", 0.5, 0.5, 0.3644], ["N", 0.6667, 0.8333, 0.3644], ["N", 0.5, 0.0, 0.3644], ["N", 0.6667, 0.3333, 0.3644], ["N", 0.8333, 0.6667, 0.3644], ["N", 0.8333, 0.1667, 0.3644], ["Ga", 0.0, 0.5, 0.3281], ["Ga", 0.1667, 0.8333, 0.3281], ["Ga", 0.0, 0.0, 0.3281], ["Ga", 0.1667, 0.3333, 0.3281], ["Ga", 0.3333, 0.6667, 0.3281], ["Ga", 0.3333, 0.1667, 0.3281], ["Ga", 0.5, 0.5, 0.3281], ["Ga", 0.6667, 0.8333, 0.3281], ["Ga", 0.5, 0.0, 0.3281], ["Ga", 0.6667, 0.3333, 0.3281], ["Ga", 0.8333, 0.6667, 0.3281], ["Ga", 0.8333, 0.1667, 0.3281], ["N", 0.1667, 0.6667, 0.3162], ["N", 0.3333, 1.0, 0.3162], ["N", 0.1667, 0.1667, 0.3162], ["N", 0.3333, 0.5, 0.3162], ["N", 0.5, 0.8333, 0.3162], ["N", 0.5, 0.3333, 0.3162], ["N", 0.6667, 0.6667, 0.3162], ["N", 0.8333, 1.0, 0.3162], ["N", 0.6667, 0.1667, 0.3162], ["N", 0.8333, 0.5, 0.3162], ["N", 0.0, 0.8333, 0.3162], ["N", 1.0, 0.3333, 0.3162], ["H", 0.3333, 1.0, 0.2973], ["H", 0.1667, 0.1667, 0.2973], ["H", 0.3333, 0.5, 0.2973], ["H", 0.5, 0.8333, 0.2973], ["H", 0.6667, 0.6667, 0.2973], ["H", 0.6667, 0.1667, 0.2973], ["H", 0.8333, 0.5, 0.2973], ["H", 0.0, 0.8333, 0.2973], ["H", 1.0, 0.3333, 0.2973], ["Ga", 0.9989, 0.5028, 0.9977], ["Ga", 0.1678, 0.8525, 0.002], ["Ga", 0.0124, 0.9959, 0.0004], ["Ga", 0.1638, 0.3363, 0.0087], ["Ga", 0.3315, 0.6721, 0.9999], ["Ga", 0.3196, 0.1545, 0.0031], ["Ga", 0.4839, 0.4823, 0.9979], ["Ga", 0.6661, 0.8281, 0.9978], ["Ga", 0.5063, 0.0029, 0.0005], ["Ga", 0.6653, 0.333, 0.9985], ["Ga", 0.8359, 0.6697, 0.9981], ["Ga", 0.8479, 0.1666, 0.9973], ["N", 0.1654, 0.6759, 0.0105], ["N", 0.3426, 0.0019, 0.0139], ["N", 0.1631, 0.1696, 0.014], ["N", 0.3316, 0.5053, 0.0124], ["N", 0.5035, 0.8339, 0.0117], ["N", 0.4925, 0.3232, 0.0121], ["N", 0.6578, 0.6561, 0.0094], ["N", 0.8381, 0.9934, 0.01], ["N", 0.6774, 0.1683, 0.0102], ["N", 0.8322, 0.5007, 0.0109], ["N", 0.9956, 0.8292, 0.0143], ["N", 0.9983, 0.3384, 0.013], ["Ga", 0.1657, 0.6676, 0.0474], ["Ga", 0.3351, 0.9996, 0.0494], ["Ga", 0.1658, 0.1651, 0.0502], ["Ga", 0.3365, 0.5036, 0.0489], ["Ga", 0.5012, 0.8338, 0.0478], ["Ga", 0.5003, 0.3328, 0.048], ["Ga", 0.666, 0.6654, 0.0466], ["Ga", 0.8334, 0.9986, 0.047], ["Ga", 0.6686, 0.1676, 0.047], ["Ga", 0.8333, 0.5007, 0.0471], ["Ga", 0.9984, 0.8318, 0.0493], ["Ga", 0.9963, 0.334, 0.0489], ["N", 0.0, 0.5, 0.0601], ["N", 0.1667, 0.8333, 0.0601], ["N", 0.0, 0.0, 0.0601], ["N", 0.1667, 0.3333, 0.0601], ["N", 0.3333, 0.6667, 0.0601], ["N", 0.3333, 0.1667, 0.0601], ["N", 0.5, 0.5, 0.0601], ["N", 0.6667, 0.8333, 0.0601], ["N", 0.5, 0.0, 0.0601], ["N", 0.6667, 0.3333, 0.0601], ["N", 0.8333, 0.6667, 0.0601], ["N", 0.8333, 0.1667, 0.0601], ["Ga", 0.0, 0.5, 0.0965], ["Ga", 0.1667, 0.8333, 0.0965], ["Ga", 0.0, 0.0, 0.0965], ["Ga", 0.1667, 0.3333, 0.0965], ["Ga", 0.3333, 0.6667, 0.0965], ["Ga", 0.3333, 0.1667, 0.0965], ["Ga", 0.5, 0.5, 0.0965], ["Ga", 0.6667, 0.8333, 0.0965], ["Ga", 0.5, 0.0, 0.0965], ["Ga", 0.6667, 0.3333, 0.0965], ["Ga", 0.8333, 0.6667, 0.0965], ["Ga", 0.8333, 0.1667, 0.0965], ["N", 0.1667, 0.6667, 0.1083], ["N", 0.3333, 1.0, 0.1083], ["N", 0.1667, 0.1667, 0.1083], ["N", 0.3333, 0.5, 0.1083], ["N", 0.5, 0.8333, 0.1083], ["N", 0.5, 0.3333, 0.1083], ["N", 0.6667, 0.6667, 0.1083], ["N", 0.8333, 1.0, 0.1083], ["N", 0.6667, 0.1667, 0.1083], ["N", 0.8333, 0.5, 0.1083], ["N", 0.0, 0.8333, 0.1083], ["N", 1.0, 0.3333, 0.1083], ["Ga", 0.1667, 0.6667, 0.1447], ["Ga", 0.3333, 1.0, 0.1447], ["Ga", 0.1667, 0.1667, 0.1447], ["Ga", 0.3333, 0.5, 0.1447], ["Ga", 0.5, 0.8333, 0.1447], ["Ga", 0.5, 0.3333, 0.1447], ["Ga", 0.6667, 0.6667, 0.1447], ["Ga", 0.8333, 1.0, 0.1447], ["Ga", 0.6667, 0.1667, 0.1447], ["Ga", 0.8333, 0.5, 0.1447], ["Ga", 0.0, 0.8333, 0.1447], ["Ga", 1.0, 0.3333, 0.1447], ["N", 0.0, 0.5, 0.1566], ["N", 0.1667, 0.8333, 0.1566], ["N", 0.0, 0.0, 0.1566], ["N", 0.1667, 0.3333, 0.1566], ["N", 0.3333, 0.6667, 0.1566], ["N", 0.3333, 0.1667, 0.1566], ["N", 0.5, 0.5, 0.1566], ["N", 0.6667, 0.8333, 0.1566], ["N", 0.5, 0.0, 0.1566], ["N", 0.6667, 0.3333, 0.1566], ["N", 0.8333, 0.6667, 0.1566], ["N", 0.8333, 0.1667, 0.1566], ["Ga", 0.0, 0.5, 0.1929], ["Ga", 0.1667, 0.8333, 0.1929], ["Ga", 0.0, 0.0, 0.1929], ["Ga", 0.1667, 0.3333, 0.1929], ["Ga", 0.3333, 0.6667, 0.1929], ["Ga", 0.3333, 0.1667, 0.1929], ["Ga", 0.5, 0.5, 0.1929], ["Ga", 0.6667, 0.8333, 0.1929], ["Ga", 0.5, 0.0, 0.1929], ["Ga", 0.6667, 0.3333, 0.1929], ["Ga", 0.8333, 0.6667, 0.1929], ["Ga", 0.8333, 0.1667, 0.1929], ["N", 0.1667, 0.6667, 0.2048], ["N", 0.3333, 1.0, 0.2048], ["N", 0.1667, 0.1667, 0.2048], ["N", 0.3333, 0.5, 0.2048], ["N", 0.5, 0.8333, 0.2048], ["N", 0.5, 0.3333, 0.2048], ["N", 0.6667, 0.6667, 0.2048], ["N", 0.8333, 1.0, 0.2048], ["N", 0.6667, 0.1667, 0.2048], ["N", 0.8333, 0.5, 0.2048], ["N", 0.0, 0.8333, 0.2048], ["N", 1.0, 0.3333, 0.2048], ["H", 0.3333, 1.0, 0.2237], ["H", 0.1667, 0.1667, 0.2237], ["H", 0.3333, 0.5, 0.2237], ["H", 0.5, 0.8333, 0.2237], ["H", 0.6667, 0.6667, 0.2237], ["H", 0.6667, 0.1667, 0.2237], ["H", 0.8333, 0.5, 0.2237], ["H", 0.0, 0.8333, 0.2237], ["H", 1.0, 0.3333, 0.2237], ["O", 0.5369, 0.5234, 0.8991], ["O", 0.3116, 0.434, 0.8556], ["O", 0.4249, 0.1525, 0.5933], ["O", 0.5724, 0.6925, 0.8396], ["O", 0.7744, 0.1065, 0.6638], ["O", 0.3529, 0.2782, 0.7654], ["O", 0.8773, 0.7235, 0.9659], ["O", 0.6486, 0.3223, 0.5572], ["Ba", 0.4294, 0.7706, 0.8068], ["Ba", 0.1962, 0.0284, 0.7638], ["O", 0.0301, 0.8459, 0.6497], ["Ba", 0.579, 0.9132, 0.6343], ["Ba", 0.5288, 0.028, 0.7602], ["O", 0.5342, 0.5728, 0.7309], ["O", 0.1698, 0.5084, 0.5417], ["Ba", 0.7087, 0.4538, 0.8758], ["Ba", 0.5731, 0.049, 0.8827], ["Ti", 0.5348, 0.7253, 0.7451], ["Ba", 0.0576, 0.7042, 0.9404], ["O", 0.7546, 0.2662, 0.8555], ["O", 0.6432, 0.3343, 0.9654], ["Ba", 0.1926, 0.2066, 0.8191], ["Ti", 0.5692, 0.1606, 0.5773], ["O", 0.5441, 0.2321, 0.9074], ["Ba", 0.7887, 0.6536, 0.6433], ["Ba", 0.1099, 0.6854, 0.7438], ["O", 0.9651, 0.1261, 0.8403], ["Ba", 0.4134, 0.1717, 0.9456], ["O", 0.6438, 0.3902, 0.6609], ["Ba", 0.801, 0.303, 0.9353], ["Ba", 0.0068, 0.0708, 0.6508], ["Ti", 0.8143, 0.3632, 0.7567], ["Ba", 0.4146, 0.176, 0.6439], ["O", 0.5023, 0.0121, 0.5556], ["O", 0.4265, 0.4625, 0.554], ["Ba", 0.9756, 0.2548, 0.8765], ["Ti", 0.4858, 0.8362, 0.9521], ["Ba", 0.9932, 0.3611, 0.6964], ["Ba", 0.3709, 0.7528, 0.5721], ["O", 0.9908, 0.8626, 0.7295], ["Ba", 0.1734, 0.9311, 0.6939], ["Ti", 0.459, 0.5081, 0.8332], ["O", 0.3788, 0.8362, 0.8539], ["Ba", 0.211, 0.4054, 0.7631], ["O", 0.6218, 0.8891, 0.7276], ["Ba", 0.6495, 0.5574, 0.9397], ["Ba", 0.8643, 0.2496, 0.8122], ["Ba", 0.9169, 0.4803, 0.5718], ["O", 0.6516, 0.017, 0.8051], ["O", 0.8984, 0.5771, 0.6111], ["Ba", 0.5172, 0.1593, 0.8224], ["O", 0.051, 0.6256, 0.7004], ["O", 0.2408, 0.1707, 0.673], ["O", 0.7924, 0.1021, 0.9073], ["O", 0.7523, 0.8175, 0.6142], ["O", 0.4819, 0.9889, 0.9661], ["O", 0.1187, 0.2715, 0.723], ["Ba", 0.584, 0.0543, 0.697], ["O", 0.3359, 0.6785, 0.9655], ["O", 0.3415, 0.6988, 0.6156], ["O", 0.4108, 0.412, 0.9672], ["O", 0.7744, 0.2304, 0.7329], ["Ba", 0.799, 0.906, 0.8118], ["Ba", 0.3356, 0.2666, 0.8859], ["O", 0.0062, 0.0914, 0.7839], ["Ba", 0.0317, 0.8402, 0.5916], ["O", 0.6743, 0.1444, 0.6015], ["O", 0.014, 0.4952, 0.9644], ["O", 0.2954, 0.0975, 0.8496], ["Ba", 0.8027, 0.3236, 0.6393], ["Ba", 0.6391, 0.6167, 0.5814], ["Ba", 0.1656, 0.7064, 0.6511], ["O", 0.1233, 0.1767, 0.609], ["O", 0.812, 0.5185, 0.7468], ["Ba", 0.7955, 0.6378, 0.711], ["O", 0.362, 0.6951, 0.7552], ["Ba", 0.1873, 0.397, 0.9483], ["O", 0.0238, 0.0101, 0.5566], ["Ba", 0.4423, 0.674, 0.8811], ["O", 0.3082, 0.9364, 0.7973], ["O", 0.9234, 0.1819, 0.9666], ["Ba", 0.1883, 0.8558, 0.8395], ["Ba", 0.2587, 0.2117, 0.572], ["O", 0.868, 0.2316, 0.5539], ["O", 0.5521, 0.4118, 0.8313], ["O", 0.131, 0.2202, 0.9163], ["Ba", 0.8971, 0.0398, 0.7403], ["O", 0.987, 0.4291, 0.7701], ["O", 0.3741, 0.4945, 0.8041], ["Ba", 0.2115, 0.4335, 0.6197], ["O", 0.6387, 0.8163, 0.5572], ["O", 0.3648, 0.0409, 0.727], ["Ba", 0.899, 0.0076, 0.9337], ["O", 0.8447, 0.6594, 0.5568], ["Ba", 0.5832, 0.4764, 0.7764], ["Ba", 0.8369, 0.0348, 0.5824], ["O", 0.4582, 0.832, 0.9204], ["O", 0.8734, 0.5465, 0.9143], ["O", 0.6331, 0.7563, 0.7735], ["O", 0.6452, 0.8327, 0.9632], ["O", 0.1691, 0.7931, 0.5565], ["O", 0.0645, 0.4288, 0.6502], ["Ba", 0.3596, 0.3016, 0.7131], ["O", 0.404, 0.9499, 0.6613], ["O", 0.6822, 0.2858, 0.7808], ["O", 0.1717, 0.004, 0.9787]]}, "definitions": "The barrier for holes is the channel's valence edge less the insulator's, and that for electrons is the insulator's conduction edge less the channel's. By our own rule, the glass's valence edge passes over one filled level for every 20 anions, which in oxides usually puts it 0.2 to 0.7 eV under the highest, and with nitrogen can put it further. Its conduction edge passes over up to as many empty levels that are spread over fewer than ten atoms.", "run_times": ["r²SCAN and HSE06 on the channel's crystal (4 atoms): 11 s on 16 vCPUs (Intel Xeon).", "melt, quench and vibrations of the glass with PET-MAD, 6 runs (90 atoms): 730 to 1,107 s each on 4 vCPUs (AMD EPYC, Intel Xeon).", "r²SCAN relaxation of the glass in the DFT code, 6 runs (90 atoms): 217 to 2,051 s each on 16 vCPUs (Intel Xeon).", "levels of the glass in the DFT code, once with HSE06 and twice with dielectric-dependent PBE0, 6 runs (90 atoms): 488 to 1,690 s each on 16 vCPUs (Intel Xeon).", "melt and quench of the insulator on the channel with PET-MAD, 10 runs (274 atoms): 467 to 1,248 s each on 16 vCPUs (AMD EPYC, Intel Xeon).", "r²SCAN relaxation of the stack in the DFT code, 10 runs (364 atoms): 700 to 2,162 s each on 16 vCPUs (Intel Xeon)."]}